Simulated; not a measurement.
{"material": "amorphous SiO₂/largely crystalline HfO₂ with an oxide layer of 50% Ba and 50% Mg, at 10.9×10¹⁴ cations/cm²", "family": "thinner and thicker dipole layers between amorphous silica and largely crystalline hafnia", "design": {"dopant": "Ba", "codopant": "Mg", "share": 50, "cations": 12}, "added_cations_1e14_per_cm2": {"Ba": 5.44, "Mg": 5.44}, "method": "Learned potentials made this structure. NEP89 quenched the two films, and PET-MAD relaxed them, and then, with every mass set to 25 u, melted the middle of the stack at 5000 K, held it at 3200 K for 4.5 ps, cooled it to 1400 K in 9 ps and then to 100 K, and relaxed it. r²SCAN at 500 eV (PAW, Γ point, dipole correction) then relaxed it for up to 12 steps, towards 0.12 eV/Å. Atoms tagged 0 stayed where the potentials put them, and those tagged 2 moved as one body. The undoped stacks' and crystalline oxides' values were calculated beforehand in the DFT code, with the same PAW files. A threshold shift is the vacuum step of a blank, which is the same stack with a layer of HfO₂, less this stack's. The blank's layer has as many cations as this one. What HSE06 adds to the blank is taken from a blank with eight. No cell was tested for whether bonds still join the silica to the hafnia.", "check_against_measurements": "At this dose the method failed its check. With La, Al and Y, mean shifts from the blank were 0.37 V off, where predicting no shift gives 0.29, though the three came out in the measured order. From the stack with no layer, which wasn't the check's zero, they were 0.20 V off. The measured values were interpolated or scaled from other doses, and the other elements and quantities are unchecked at this one. No measured shift was compared for Ba. Measured with Mg alone, in other stacks: −0.2 V (Ritzenthaler et al., ICICDT 2015) and −0.5 V (Sato et al., VLSI Symposium 2008), both at unknown doses.", "limits": "There is no silicon channel, gate metal or fixed charge, and the layer was put at the interface by hand. The potentials have no explicit long-range electrostatics. PET-MAD's energies favour large dipoles more than r²SCAN's do, so it probably exaggerates differences between layers. The slab's free faces can set its gap. The melt's height is fixed by an assumed volume for each oxide, which the added thickness mostly repeats.", "note": "This is one small glass. Its step scatters from glass to glass by 0.6 to 1.2 V, depending on the layer, so only the mean of many is a prediction. A state's shares are as the DFT code divides it among the atoms, and another division would give other shares.", "zero_of_the_shifts": "The blank only adds HfO₂ to HfO₂, which should shift nothing, yet its vacuum step lies 0.41 ± 0.05 V from that of the stack with no layer, for an unknown cause. So the zero of these shifts is unsure by about that much, and those from the blank were mostly more negative than the measured ones.", "threshold_shift_of_all_cells_V": {"mean": -1.386, "standard_error": 0.094, "cells": 127, "mean_from_the_stack_with_no_layer": -0.976}, "r2SCAN": {"vacuum_step_hafnia_less_silica_eV": -0.725, "slab_gap_eV": 4.231, "highest_filled_state_shares": {"O": 0.96, "Si": 0.0, "Hf": 0.04, "Mg": 0.0, "Ba": 0.0}, "lowest_empty_state_shares": {"O": 0.41, "Si": 0.0, "Hf": 0.56, "Mg": 0.01, "Ba": 0.01}, "threshold_shift_V": -0.526, "largest_force_left_eV_per_angstrom": 0.067, "dopants": {"Ba": {"effective_coordination_number": 5.34, "oxygen_bond_angstrom": 2.74, "share_of_its_oxygens_on_Si": 0.63, "share_of_its_oxygens_on_Hf": 0.44}, "Mg": {"effective_coordination_number": 4.82, "oxygen_bond_angstrom": 2.064, "share_of_its_oxygens_on_Si": 0.44, "share_of_its_oxygens_on_Hf": 0.6}}, "Si_O_Si_bridges": 39, "oxygens_on_one_Si": 18, "O_O_bonds": 0}, "structure_from_the_learned_potentials": {"cell_angstrom": [10.5, 10.5, 30.0], "elements": "O O O O Si O O Si Si Si O O Si O O O O Si Si O O O O O Si Si O Si O O O O O Si Si Si O Si Si Si Si O O O O O O Si O O O O O O O O O O Si Si Si O O Si O O Si O O O Si O O O Hf O O Hf O O O Hf O O Hf O Hf Hf O O O O Hf Hf Hf O O O Hf Hf O O O O O O O Hf Hf Hf Hf O O Hf Hf O O O O Hf O O Hf Hf O Hf O Hf O O O Hf O O O O O O Hf O O O O O Mg O O Ba O Ba Mg O Ba O O O Ba O Mg O O O Mg O Mg Ba Mg Ba", "tags": "010010111110011101101110100110101000000001110010011010100001000001101110212112121222212221121112211222222211111112221111121121121212121222221211111111111111111111111111", "positions_angstrom": [[6.782, 2.084, 7.409], [7.031, 7.98, 16.712], [2.41, 1.189, 8.206], [6.141, 0.869, 5.169], [8.511, 5.144, 13.972], [6.708, 7.78, 6.438], [4.213, 4.434, 14.291], [10.243, 2.012, 10.827], [10.102, 4.976, 9.668], [7.826, 7.513, 15.36], [9.761, 2.216, 12.348], [4.824, 8.987, 5.29], [7.979, 6.825, 6.856], [5.641, 0.927, 12.188], [4.585, 6.445, 9.585], [0.701, 5.608, 10.62], [10.348, 5.186, 8.091], [2.292, 0.546, 9.682], [8.343, 7.215, 9.816], [9.706, 1.882, 7.812], [1.219, 1.413, 10.586], [3.345, 9.589, 13.176], [6.825, 7.34, 10.439], [5.014, 4.557, 7.606], [5.084, 0.288, 10.839], [10.426, 5.354, 6.476], [1.465, 5.712, 6.024], [10.213, 2.62, 13.878], [2.028, 9.472, 9.325], [2.702, 5.34, 8.301], [8.586, 5.554, 9.963], [10.083, 3.88, 5.919], [10.128, 1.228, 14.74], [9.359, 0.531, 8.646], [7.016, 2.098, 5.796], [4.957, 0.007, 5.897], [5.346, 5.989, 5.348], [6.513, 0.741, 8.266], [1.21, 9.049, 7.929], [5.143, 7.518, 5.957], [9.977, 2.309, 6.265], [9.39, 7.996, 10.696], [5.014, 5.97, 16.263], [9.108, 3.664, 14.452], [9.336, 6.486, 5.98], [7.905, 10.429, 8.284], [3.582, 0.786, 10.572], [2.366, 6.455, 7.174], [0.948, 1.643, 5.93], [5.088, 9.181, 10.504], [6.028, 1.098, 9.74], [7.331, 5.355, 7.045], [9.12, 8.524, 15.173], [8.602, 1.874, 5.456], [9.972, 3.393, 10.063], [1.222, 7.476, 7.72], [6.362, 3.542, 5.396], [3.753, 7.246, 6.82], [2.174, 0.802, 6.61], [5.23, 7.542, 10.601], [5.979, 4.816, 6.326], [10.334, 9.829, 8.205], [5.356, 10.391, 7.495], [4.13, 4.898, 8.922], [1.809, 9.721, 6.582], [7.075, 4.943, 13.272], [4.287, 4.533, 15.911], [3.577, 0.885, 5.79], [9.234, 0.921, 10.203], [4.526, 7.238, 12.103], [3.227, 7.994, 13.097], [8.545, 7.534, 8.175], [7.65, 5.593, 23.004], [2.242, 8.366, 17.234], [2.398, 6.712, 23.301], [4.506, 9.75, 16.363], [7.343, 0.187, 16.269], [9.4, 1.46, 23.302], [7.609, 10.223, 19.137], [7.648, 8.119, 22.812], [8.39, 5.97, 15.449], [4.148, 4.128, 24.401], [4.14, 2.872, 22.818], [5.899, 8.084, 24.764], [2.398, 1.463, 23.302], [9.036, 6.915, 21.172], [5.901, 6.71, 23.296], [4.148, 9.377, 24.399], [2.401, 5.278, 24.831], [0.158, 2.269, 18.972], [3.093, 9.602, 19.903], [0.646, 8.118, 22.815], [7.814, 8.777, 20.739], [1.735, 3.305, 18.052], [3.962, 4.684, 20.6], [5.902, 5.276, 24.824], [0.647, 2.869, 22.82], [4.281, 2.783, 19.562], [5.854, 3.509, 18.44], [5.9, 1.461, 23.301], [9.4, 2.833, 24.772], [2.396, 8.085, 24.77], [5.899, 0.025, 24.827], [2.4, 0.027, 24.828], [4.148, 0.346, 23.009], [7.648, 2.868, 22.817], [4.897, 8.121, 18.417], [6.23, 9.701, 17.727], [7.545, 5.729, 20.38], [3.079, 10.063, 17.829], [4.22, 0.903, 20.51], [9.344, 1.562, 21.139], [6.004, 1.497, 21.237], [0.649, 9.374, 24.4], [7.65, 9.373, 24.398], [9.4, 0.023, 24.829], [0.248, 4.49, 17.505], [10.146, 10.299, 17.55], [5.788, 6.614, 21.202], [7.645, 2.651, 20.808], [9.711, 9.465, 20.366], [7.65, 0.344, 23.01], [4.436, 8.056, 20.441], [9.225, 10.371, 15.878], [9.398, 8.082, 24.767], [9.458, 0.56, 19.253], [7.338, 5.011, 18.372], [7.651, 4.127, 24.397], [6.202, 4.114, 20.676], [9.398, 5.276, 24.826], [2.319, 1.365, 17.296], [0.65, 4.125, 24.404], [2.968, 6.573, 20.938], [5.898, 2.836, 24.769], [2.079, 4.11, 19.906], [0.65, 0.342, 23.009], [0.651, 5.591, 23.011], [2.398, 2.836, 24.774], [9.401, 6.71, 23.298], [4.14, 8.121, 22.815], [8.929, 4.231, 20.412], [4.148, 5.595, 23.01], [4.722, 5.265, 18.908], [5.786, 9.391, 20.914], [0.065, 7.019, 11.847], [4.881, 0.464, 18.596], [1.212, 3.186, 13.86], [0.747, 7.433, 19.835], [4.274, 3.896, 10.135], [5.83, 9.84, 14.06], [9.138, 3.859, 18.42], [5.197, 3.337, 16.59], [2.588, 4.681, 12.008], [7.662, 2.396, 18.762], [2.79, 4.356, 16.572], [6.807, 7.58, 14.134], [6.761, 3.422, 11.153], [1.838, 7.282, 12.692], [6.143, 6.558, 17.846], [7.39, 7.488, 19.32], [2.436, 1.522, 21.189], [9.732, 5.899, 13.247], [3.942, 7.719, 16.391], [3.736, 7.331, 14.492], [5.452, 6.124, 13.972], [0.864, 6.032, 15.453], [0.8, 2.723, 20.853], [2.91, 1.438, 14.642]]}, "structure_after_r2SCAN": {"cell_angstrom": [10.5, 10.5, 30.0], "elements": "O O O O Si O O Si Si Si O O Si O O O O Si Si O O O O O Si Si O Si O O O O O Si Si Si O Si Si Si Si O O O O O O Si O O O O O O O O O O Si Si Si O O Si O O Si O O O Si O O O Hf O O Hf O O O Hf O O Hf O Hf Hf O O O O Hf Hf Hf O O O Hf Hf O O O O O O O Hf Hf Hf Hf O O Hf Hf O O O O Hf O O Hf Hf O Hf O Hf O O O Hf O O O O O O Hf O O O O O Mg O O Ba O Ba Mg O Ba O O O Ba O Mg O O O Mg O Mg Ba Mg Ba", "tags": "010010111110011101101110100110101000000001110010011010100001000001101110212112121222212221121112211222222211111112221111121121121212121222221211111111111111111111111111", "positions_angstrom": [[6.782, 2.084, 7.409], [7.777, 7.619, 16.461], [2.41, 1.189, 8.206], [6.141, 0.869, 5.169], [9.141, 4.767, 13.887], [6.708, 7.78, 6.438], [4.962, 3.989, 14.005], [10.333, 1.962, 10.826], [10.244, 4.964, 9.681], [8.459, 7.2, 15.059], [9.974, 2.044, 12.38], [4.824, 8.987, 5.29], [7.979, 6.825, 6.856], [5.646, 0.837, 12.216], [4.665, 6.428, 9.522], [0.909, 5.654, 10.497], [10.348, 5.186, 8.091], [2.343, 0.479, 9.654], [8.482, 7.17, 9.819], [9.706, 1.882, 7.812], [1.249, 1.27, 10.548], [3.875, 9.277, 13.325], [6.958, 7.287, 10.396], [5.014, 4.557, 7.606], [5.127, 0.198, 10.848], [10.426, 5.354, 6.476], [1.465, 5.712, 6.024], [10.716, 2.322, 13.822], [2.078, 9.418, 9.289], [2.702, 5.34, 8.301], [8.73, 5.524, 10.002], [10.083, 3.88, 5.919], [10.754, 0.894, 14.603], [9.359, 0.531, 8.646], [7.016, 2.098, 5.796], [4.957, 0.007, 5.897], [5.346, 5.989, 5.348], [6.513, 0.741, 8.266], [1.21, 9.049, 7.929], [5.143, 7.518, 5.957], [9.977, 2.309, 6.265], [9.539, 7.938, 10.71], [5.778, 5.537, 15.96], [9.71, 3.358, 14.556], [9.336, 6.486, 5.98], [7.905, 10.429, 8.284], [3.615, 0.668, 10.588], [2.366, 6.455, 7.174], [0.948, 1.643, 5.93], [5.187, 9.103, 10.499], [6.039, 1.055, 9.757], [7.331, 5.355, 7.045], [9.752, 8.183, 14.765], [8.602, 1.874, 5.456], [10.172, 3.389, 10.128], [1.222, 7.476, 7.72], [6.362, 3.542, 5.396], [3.753, 7.246, 6.82], [2.174, 0.802, 6.61], [5.373, 7.463, 10.552], [5.979, 4.816, 6.326], [10.334, 9.829, 8.205], [5.356, 10.391, 7.495], [4.13, 4.898, 8.922], [1.809, 9.721, 6.582], [7.7, 4.597, 13.194], [5.076, 4.07, 15.633], [3.577, 0.885, 5.79], [9.22, 0.969, 10.192], [4.829, 7.043, 12.063], [3.617, 7.713, 13.138], [8.545, 7.534, 8.175], [8.571, 5.151, 22.746], [2.953, 7.916, 17.127], [3.319, 6.27, 23.042], [5.246, 9.226, 16.15], [8.042, -0.212, 16.036], [10.321, 1.018, 23.044], [8.373, 9.765, 18.89], [8.569, 7.677, 22.554], [9.012, 5.685, 15.276], [5.069, 3.686, 24.142], [5.061, 2.43, 22.559], [6.82, 7.642, 24.505], [3.319, 1.021, 23.044], [9.914, 6.49, 20.898], [6.821, 6.268, 23.037], [5.069, 8.935, 24.14], [3.322, 4.836, 24.572], [0.978, 1.796, 18.673], [3.921, 9.107, 19.664], [1.566, 7.676, 22.556], [8.61, 8.31, 20.468], [2.525, 2.85, 17.77], [4.82, 4.142, 20.336], [6.823, 4.834, 24.566], [1.568, 2.427, 22.561], [5.233, 2.294, 19.353], [6.721, 3.037, 18.159], [6.82, 1.019, 23.042], [10.32, 2.391, 24.514], [3.317, 7.643, 24.512], [6.82, -0.417, 24.569], [3.321, -0.415, 24.57], [5.069, -0.096, 22.75], [8.569, 2.426, 22.558], [5.726, 7.593, 18.182], [6.983, 9.24, 17.512], [8.451, 5.304, 20.072], [3.834, 9.648, 17.577], [5.145, 0.391, 20.286], [10.239, 1.153, 20.88], [6.929, 1.056, 20.988], [1.569, 8.932, 24.141], [8.57, 8.931, 24.139], [10.32, -0.419, 24.57], [1.061, 4.064, 17.244], [10.851, 9.804, 17.292], [6.782, 6.298, 20.94], [8.527, 2.258, 20.57], [10.467, 9.085, 20.144], [8.57, -0.098, 22.752], [5.264, 7.572, 20.196], [9.907, 9.957, 15.642], [10.319, 7.64, 24.508], [10.192, 0.148, 18.981], [8.178, 4.53, 18.07], [8.571, 3.685, 24.139], [7.096, 3.715, 20.432], [10.319, 4.834, 24.568], [3.104, 0.938, 17.006], [1.57, 3.683, 24.145], [3.858, 6.081, 20.707], [6.819, 2.394, 24.51], [2.967, 3.573, 19.619], [1.57, -0.1, 22.751], [1.572, 5.149, 22.752], [3.318, 2.394, 24.516], [10.322, 6.268, 23.039], [5.061, 7.679, 22.556], [9.808, 3.802, 20.107], [5.069, 5.153, 22.751], [5.578, 4.767, 18.656], [6.566, 9.001, 20.606], [0.337, 6.973, 11.832], [5.63, 0.01, 18.326], [1.708, 2.865, 13.641], [1.644, 7.186, 19.691], [4.281, 3.88, 10.12], [6.477, 9.602, 13.848], [9.974, 3.391, 18.134], [6.03, 2.912, 16.308], [2.691, 4.626, 12.015], [8.538, 1.902, 18.517], [3.592, 3.879, 16.294], [7.35, 7.269, 13.908], [6.776, 3.331, 11.212], [2.154, 7.214, 12.675], [6.998, 6.088, 17.552], [8.305, 7.037, 18.986], [3.354, 1.043, 20.936], [10.357, 5.476, 13.103], [4.641, 7.234, 16.267], [4.064, 6.812, 14.424], [6.034, 5.784, 13.842], [1.504, 5.811, 15.418], [1.681, 2.193, 20.582], [3.554, 1.222, 14.298]]}, "run_times": ["melt and quench of 2 cells with the learned potential PET-MAD, 64 runs (168 atoms): 2,081 to 5,093 s each on 4 vCPUs (AMD EPYC, Intel Xeon).", "r²SCAN relaxation, 127 runs (168 atoms): 87 to 958 s each on 16 vCPUs (AMD EPYC, Intel Xeon).", "HSE06 single point, 4 runs (168 atoms): 447 to 773 s each on 16 vCPUs (AMD EPYC, Intel Xeon)."]}